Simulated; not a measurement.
{"formula": "ZrNbGe", "space_group": "I4/mmm", "property": "Bader charges", "method": {"name": "r²SCAN, with Bader's analysis of the density", "program": "our DFT code", "known_error": "In our tests on over 100 crystals, our DFT code's and VASP's mean charges of an element differed by 0.01 e in the median, and by about 0.3 e at most, in perchlorates, where our DFT code's match a calculation with all the electrons."}, "notes": ["A Bader charge is not an oxidation state: in a salt it's usually smaller, and in an alloy it also counts how the atoms share the space.", "Our own script averages the atoms' charges, and gives any maximum of the density on a bond between two like atoms of a non-metal or metalloid to those atoms.", "Electrons between the atoms, as in an electride, count as an atom's unless the density has a maximum there."], "values": {"mean_charges_e": {"Zr": 1.37, "Nb": 0.36, "Ge": -1.73}, "mean_basin_volumes_Å3": {"Zr": 15.9, "Nb": 16.7, "Ge": 23.2}}, "structure": {"cell": {"a": 3.865, "c": 14.961}, "sites": [["Zr", "4e", 0, 0, 0.177], ["Nb", "4c", 0, 0.5, 0], ["Ge", "4e", 0, 0, 0.3651]], "relaxed_in": "r²SCAN", "starting_structure": "a calculated one from the Alexandria database"}, "ground_state": {"method": "r²SCAN", "program": "our DFT code", "energy_above_hull_meV_per_atom": 0, "magnetic_order": "none"}, "run_times": {"this_property": ["Our DFT code, r²SCAN single point with Bader charges (6 atoms, 800 k-points): 16 s on 4 vCPUs (AMD EPYC)."]}}